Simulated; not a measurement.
{"reaction": "[Cu(C₂H₃N₃)(H₂O)₅]²⁺ + C₂H₃N₃ ⇌ [Cu(C₂H₃N₃)₂(H₂O)₃]²⁺ + 2 H₂O", "what": "Binding of C₂H₃N₃, to give Cu(II) with 2 × 1,2,4-triazole, at a net charge of +2", "ligand": {"name": "1,2,4-triazole", "as_a_neutral_molecule": "C₂H₃N₃", "SMILES_without_its_movable_protons,_and_with_its_donors_numbered": "c1[n:3]c[n-:1][n:2]1"}, "about": "An equilibrium in water at 25 °C and infinite dilution, of the sort that decides what wet etches, cleans and polishes dissolve and keep in solution. A complex here has one central atom, and is given in its lowest form found, with whatever number of bound waters that has. Ions and ligands are crossed to fill series, so many of these species would really precipitate, polymerise or react further, or form too slowly to be seen, and none of that is considered.", "series": ["Binding of C₂H₃N₃, to give M(II) with 2 × 1,2,4-triazole, at a net charge of +2", "Binding of L, with a charge of 0, to give Cu(II) with 2 × L, at a net charge of +2", "Binding of C₂H₃N₃, to give Cu(II) with n × 1,2,4-triazole, at a net charge of +2"], "method": {"solvent": "There are two models of the water, both inside a continuum. The fuller one gives each solute 12 explicit outer waters, beyond any that are bound to its centre. The other has no outer waters. The continuum has no hydrogen bonds, and hydrates small or highly charged ions too weakly, so without outer waters a reaction that neutralises charge is often too favourable by many powers of ten.", "structures": "The learned potential OrbMol-v2, with a cheap continuum and corrections from DFT, searched the number of bound waters, the donors, the protons' places, the shape and the conformation. The lowest forms were then relaxed in B3LYP-D4 by PySCF, in C-PCM water with SMD's radii, with def2-SVP on H to F, def2-TZVP on heavier atoms (less the main groups' f functions), and diffuse functions on N, chalcogens and halogens. They were ranked by their free energy in ωB97M-V, the main method, less 8 kJ/mol for each bound water, which is our estimate of its gain from outer waters. The lowest was given outer waters, as were any close second and any likely form with one or two more bound waters, which may last only among outer ones. The lowest of those was then taken, by that method and the potential's vibrations, or by DFT's own where those were in doubt. It's used in every method. The model with no outer waters uses the form from which that cluster was begun, which needn't be its own lowest. Except under its clusters, a species is described below as it is with no outer waters.", "outer_waters": "The learned potential searched about 250 arrangements of the outer waters on that form, and B3LYP-D4 relaxed the whole of the likeliest cluster in which the solute keeps its protons and ligands. Its vibrations are from one-sided differences of DFT's forces, less the potential's estimate of their anharmonic error. A solute X has the chemical potential of X(H₂O)₁₂, less that of (H₂O)₁₂ at a twelfth of the liquid's concentration. One minimum so stands for the liquid's many arrangements. Bound waters may come off as it relaxes, which leaves more than 12 outer ones, and those further ones are subtracted at water's own chemical potential. The solute's conformation isn't searched again among the waters, so it may keep an inner hydrogen bond that they would really open. A free ligand, or an ion with only water's ligands, usually has the mean of two or three independent searches. Any CCSD(T) value with outer waters is ωB97M-V's, plus what CCSD(T) changes in the reaction without them, in which each proton is for this counted as H₃O⁺ less H₂O. There is none if a species has another form among the waters.", "free_energies": "All methods share the terms for nuclear motion: a rigid rotor with B3LYP-D4's unscaled harmonic vibrations, from differences of its forces, with Grimme's free-rotor entropy for modes under about 100 cm⁻¹. Small imaginary wavenumbers, which waters' nearly free turns often give, count as real. The terms include the spin's multiplicity and the symmetry number, which for a complex and its clusters is that of its donors on the nearest ideal polyhedron, halved if it's chiral and its ligand isn't. A linear complex has the whole molecule's, if that is larger. Other forms, conformers and orbital degeneracy aren't counted. Solutes are at 1 mol/L, and water is the pure liquid.", "energies": "Final energies are single points by PySCF, in the def2-TZVPD basis with density fitting, in SMD's continuum of water at 25 °C, with SMD18's radii for Br and I and at least 2 Å for each metal. Elements past Kr have def2's scalar-relativistic core potentials, and there is no other relativity, no spin–orbit coupling and no counterpoise correction. The second continuum is C-PCM, with 1.2 times the van der Waals radii (1.32 Å for H, and at least 2.4 Å for metals) and no surface tensions. The values in a vacuum are on the same structures. There most ions with two or more negative charges don't bind their last electrons, which only the basis holds in. Open shells are unrestricted. Several fillings of the centre's open shell were tried where its levels lie close.", "water": "With outer waters, a water molecule's chemical potential is the step from (H₂O)₁₂ to (H₂O)₁₃, by the means of about 16 searches of each. Without them, it's that of one molecule in the continuum, at 55.34 mol/L.", "properties": "Charges, spins and Wiberg's bond orders are of ωB97M-V's orbitals in SMD, in intrinsic atomic orbitals that are built on the free atoms' Hartree–Fock orbitals. The frontier levels are that calculation's too, where the lowest empty one is often a diffuse state, and the dipole is about the centre of mass.", "tests": "Of 464 species that were searched again with twice the starts, 13 came out over 14 kJ/mol lower with outer waters, which is 2.5 powers of ten in a constant, and 13 as much higher. The largest fall was 25 kJ/mol. Of 925 searches of outer waters on ions that had several, 1 ended over 25 kJ/mol above their middle one, or the lower of two. Such a stray is left out, but wouldn't be noticed in a complex with a ligand, which nearly always has only one. In 189 reactions with no outer waters, ωB97M-V/def2-QZVPPD was 2.9 kJ/mol from the main method on average (4.2% of their free energies' mean size). In 189 reactions with no outer waters, ωB97M-V by Psi4 was 0.9 kJ/mol from the main method on average (1.3% of their free energies' mean size).", "runs": "The runs below include those on rival forms, whose warnings needn't apply to the forms that are used."}, "results": [{"model": "with 12 outer waters", "equation": "[Cu(C₂H₃N₃)(H₂O)₅]²⁺ + C₂H₃N₃ ⇌ [Cu(C₂H₃N₃)₂(H₂O)₃]²⁺ + 2 H₂O", "known_error": "Against 553 binding constants that were measured, or follow from measured constants, ωB97M-V's values with 12 outer waters were 2.5 powers of ten off on average (50% of their mean size), with a mean error of +1.8. The other methods' average misses were: PBE0-D3(BJ) 3.3, r²SCAN-D4 2.9, CCSD(T) 2.5 (on 131). Between like-charged cases that differ only in the ion or the ligand, the 2741 changes were off by 67% of their measured mean size, and 92% of the 1754 of a power of ten or more had the right sign. Within one oxidation state, the 2708 changes were off by 67% of their measured mean size, and 92% of the 1736 of a power of ten or more had the right sign. The check of ωB97M-V, whose marks were 2 powers of ten, 50% and 85%, was missed. For the 270 with a ligand that we class, like this one, as binding by one donor, the mean error was +0.3, with a standard deviation of 1.9. For the 78 with this case's charges, the mean error was +2.4, with a standard deviation of 1.8. For the 59 with this ion, the mean error was +2.8, with a standard deviation of 2.0. Too few have this ligand to give an error for those.", "scatter": "Independent searches of one solute's outer waters scatter by about 6 kJ/mol, which here is a standard deviation of about 1.5 in the value.", "log₁₀ K of binding": {"ωB97M-V": 4.6, "PBE0-D3(BJ)": 5.5, "r²SCAN-D4": 4.9}, "agreement": "The 3 methods agree in sign, and span 0.9, or 20% of ωB97M-V's value. They share the structures and the model of the water, whose errors aren't in that spread."}, {"model": "with no outer waters", "equation": "[Cu(C₂H₃N₃)(H₂O)₅]²⁺ + C₂H₃N₃ ⇌ [Cu(C₂H₃N₃)₂(H₂O)₃]²⁺ + 2 H₂O", "known_error": "Against 553 binding constants that were measured, or follow from measured constants, ωB97M-V's values with no outer waters were 9.3 powers of ten off on average (185% of their mean size), with a mean error of +9.3. The other methods' average misses were: PBE0-D3(BJ) 10.0, r²SCAN-D4 10.1, LC-ωPBE-D3(BJ) 10.4, CCSD(T) 9.1 (on 188). Between like-charged cases that differ only in the ion or the ligand, the 2741 changes were off by 121% of their measured mean size, and 93% of the 1754 of a power of ten or more had the right sign. Within one oxidation state, the 2708 changes were off by 120% of their measured mean size, and 93% of the 1736 of a power of ten or more had the right sign. The check of ωB97M-V, whose marks were 2 powers of ten, 50% and 85%, was missed. For the 270 with a ligand that we class, like this one, as binding by one donor, the mean error was +6.9, with a standard deviation of 5.1. For the 78 with this case's charges, the mean error was +4.3, with a standard deviation of 3.5. For the 59 with this ion, the mean error was +9.6, with a standard deviation of 5.4. Too few have this ligand to give an error for those.", "log₁₀ K of binding": {"ωB97M-V": 2.2, "PBE0-D3(BJ)": 3.3, "r²SCAN-D4": 2.5, "LC-ωPBE-D3(BJ)": 4.7}, "agreement": "The 4 methods agree in sign, and span 2.5, or 114% of ωB97M-V's value. They share the structures and the model of the water, whose errors aren't in that spread.", "in_another_continuum": {"ωB97M-V in C-PCM": 2.1}}], "free_energy's_parts_kJ_per_mol": {"ωB97M-V energy in a vacuum": -20.8, "ωB97M-V SMD solvation": 12.6, "B3LYP-D4 nuclear motion, with spin and symmetry": -4.6, "total with no outer waters": -12.8, "ωB97M-V change to the model with outer waters": -13.3, "total with 12 outer waters": -26.1}, "species": [{"species": "[Cu(C₂H₃N₃)(H₂O)₅]²⁺", "spin": "doublet", "spins_tried": ["doublet"], "ωB97M-V_⟨S²⟩": 0.752, "coordination_number": 6, "shape": "octahedral", "opposite_each_other": ["H₂O and H₂O", "H₂O and H₂O", "H₂O and ring N (like atom 1) of C₂H₃N₃"], "bonds_to_the_centre": [{"donor": "ring N (like atom 1) of C₂H₃N₃", "B3LYP-D4_lengths_Å": [1.977], "ωB97M-V_bond_orders": [0.27]}, {"donor": "H₂O", "B3LYP-D4_lengths_Å": [2.018, 2.073, 2.074, 2.325, 2.331], "ωB97M-V_bond_orders": [0.17, 0.16, 0.15, 0.07, 0.07]}], "ωB97M-V_charges_e": {"Cu": 1.44, "C₂H₃N₃": 0.22, "H₂O, on average": 0.07}, "ωB97M-V_spin_on_the_centre": 0.78, "the_ligands'_movable_protons_are_on": {"ring N (like atom 3)": 1}, "most_positive_proton": {"on": "O", "ωB97M-V_charge_e": 0.441, "B3LYP-D4_bond_length_Å": 0.973}, "ωB97M-V_levels_eV": {"highest filled": -10.757, "lowest empty": -0.925}, "ωB97M-V_dipole_D": 4.52, "ωB97M-V_SMD_solvation_energy_kJ_per_mol": -812.5, "B3LYP-D4_zero_point_energy_kJ_per_mol": 482.5, "symmetry_number": 4, "searched": {"relaxations by the learned potential": 528, "constitutions ranked by DFT": 56, "forms that DFT began to relax": 9}, "other_forms": [{"form": "[Cu(C₂H₃N₃)(H₂O)₄]²⁺", "spin": "doublet", "shape": "square pyramidal", "donors": {"ring N (like atom 1) of C₂H₃N₃": 1, "H₂O": 4}, "the_ligands'_movable_protons_are_on": {"ring N (like atom 3)": 1}, "free_energy_above_it_with_no_outer_waters_kJ_per_mol": {"ωB97M-V": 5.6, "PBE0-D3(BJ)": 2.8, "r²SCAN-D4": 5.9, "LC-ωPBE-D3(BJ)": -0.1}}, {"form": "[Cu(C₂H₃N₃)(H₂O)₃]²⁺", "spin": "doublet", "shape": "square planar", "donors": {"ring N (like atom 1) of C₂H₃N₃": 1, "H₂O": 3}, "the_ligands'_movable_protons_are_on": {"ring N (like atom 3)": 1}, "free_energy_above_it_with_no_outer_waters_kJ_per_mol": {"ωB97M-V": 23.6, "PBE0-D3(BJ)": 18.6, "r²SCAN-D4": 25.5, "LC-ωPBE-D3(BJ)": 13.7}}], "its_clusters_with_outer_waters": [{"hydrogen_bonds_given_to_the_outer_waters": 10, "hydrogen_bonds_taken_from_them": 4, "ωB97M-V_charge_on_them_e": 0.47, "B3LYP-D4_bonds_to_the_centre_Å": {"ring N (like atom 1) of C₂H₃N₃": [1.987], "H₂O": [1.98, 2.053, 2.091, 2.411, 2.448]}, "ωB97M-V_chemical_potential_less_that_with_no_outer_waters_kJ_per_mol": -13.7}]}, {"species": "C₂H₃N₃", "spin": "singlet", "the_ligands'_movable_protons_are_on": {"ring N (like atom 1)": 1}, "most_positive_proton": {"on": "N", "ωB97M-V_charge_e": 0.378, "B3LYP-D4_bond_length_Å": 1.02}, "ωB97M-V_most_negative_donor's_charge_e": -0.51, "ωB97M-V_levels_eV": {"highest filled": -10.079, "lowest empty": 1.347}, "ωB97M-V_dipole_D": 4.02, "ωB97M-V_SMD_solvation_energy_kJ_per_mol": -46.5, "B3LYP-D4_zero_point_energy_kJ_per_mol": 157.5, "symmetry_number": 1, "searched": {"relaxations by the learned potential": 132, "constitutions ranked by DFT": 2, "forms that DFT began to relax": 2}, "its_clusters_with_outer_waters": [{"hydrogen_bonds_given_to_the_outer_waters": 1, "hydrogen_bonds_taken_from_them": 3, "ωB97M-V_charge_on_them_e": -0.1, "ωB97M-V_chemical_potential_less_that_with_no_outer_waters_kJ_per_mol": 20.5}, {"hydrogen_bonds_given_to_the_outer_waters": 1, "hydrogen_bonds_taken_from_them": 3, "ωB97M-V_charge_on_them_e": -0.1, "ωB97M-V_chemical_potential_less_that_with_no_outer_waters_kJ_per_mol": 21.4}, {"hydrogen_bonds_given_to_the_outer_waters": 1, "hydrogen_bonds_taken_from_them": 2, "ωB97M-V_charge_on_them_e": -0.1, "ωB97M-V_chemical_potential_less_that_with_no_outer_waters_kJ_per_mol": 20.8}]}, {"species": "[Cu(C₂H₃N₃)₂(H₂O)₃]²⁺", "spin": "doublet", "spins_tried": ["doublet"], "ωB97M-V_⟨S²⟩": 0.752, "coordination_number": 5, "shape": "square pyramidal", "opposite_each_other": ["H₂O and H₂O", "ring N (like atom 1) of C₂H₃N₃ and ring N (like atom 3) of C₂H₃N₃"], "bonds_to_the_centre": [{"donor": "ring N (like atom 3) of C₂H₃N₃", "B3LYP-D4_lengths_Å": [1.975], "ωB97M-V_bond_orders": [0.25]}, {"donor": "ring N (like atom 1) of C₂H₃N₃", "B3LYP-D4_lengths_Å": [1.983], "ωB97M-V_bond_orders": [0.25]}, {"donor": "H₂O", "B3LYP-D4_lengths_Å": [2.052, 2.068, 2.261], "ωB97M-V_bond_orders": [0.17, 0.16, 0.07]}], "ωB97M-V_charges_e": {"Cu": 1.41, "C₂H₃N₃, on average": 0.19, "H₂O, on average": 0.07}, "ωB97M-V_spin_on_the_centre": 0.75, "the_ligands'_movable_protons_are_on": {"ring N (like atom 3)": 1, "ring N (like atom 1)": 1}, "most_positive_proton": {"on": "O", "ωB97M-V_charge_e": 0.44, "B3LYP-D4_bond_length_Å": 0.972}, "ωB97M-V_levels_eV": {"highest filled": -10.748, "lowest empty": -1.033}, "ωB97M-V_dipole_D": 9.32, "ωB97M-V_SMD_solvation_energy_kJ_per_mol": -784.7, "B3LYP-D4_zero_point_energy_kJ_per_mol": 521.3, "symmetry_number": 1, "searched": {"relaxations by the learned potential": 792, "constitutions ranked by DFT": 85, "forms that DFT began to relax": 11}, "other_forms": [{"form": "[Cu(C₂H₃N₃)₂(H₂O)₄]²⁺", "spin": "doublet", "shape": "octahedral", "donors": {"ring N (like atom 1) of C₂H₃N₃": 2, "H₂O": 4}, "the_ligands'_movable_protons_are_on": {"ring N (like atom 3)": 2}, "free_energy_above_it_with_no_outer_waters_kJ_per_mol": {"ωB97M-V": 7.9, "PBE0-D3(BJ)": 10.4, "r²SCAN-D4": 6.9, "LC-ωPBE-D3(BJ)": 14.5}}, {"form": "[Cu(C₂H₃N₃)₂(H₂O)₃]²⁺", "spin": "doublet", "shape": "square pyramidal", "donors": {"ring N (like atom 1) of C₂H₃N₃": 2, "H₂O": 3}, "the_ligands'_movable_protons_are_on": {"ring N (like atom 3)": 2}, "free_energy_above_it_with_no_outer_waters_kJ_per_mol": {"ωB97M-V": 5.3, "PBE0-D3(BJ)": 4.0, "r²SCAN-D4": 3.1, "LC-ωPBE-D3(BJ)": 5.0}}], "B3LYP-D4_harmonic_wavenumbers_cm⁻¹": "15 30 42 54 68 80 84 87 102 150 166 180 208 219 224 234 262 309 316 336 346 370 468 541 608 632 635 650 679 700 704 705 828 886 903 908 911 981 985 994 1024 1080 1082 1125 1161 1167 1196 1231 1293 1335 1351 1430 1446 1524 1546 1568 1578 1580 1581 1588 3284 3289 3292 3304 3439 3573 3579 3731 3758 3779 3804 3836", "B3LYP-D4_atoms_Å": "Cu 0.000 0.000 0.000; C -3.556 0.016 1.901; N -2.856 0.609 2.907; C -1.583 0.723 2.476; N -1.516 0.219 1.260; N -2.755 -0.228 0.893; H -4.619 -0.211 1.946; H -0.763 1.157 3.043; C 2.676 -0.386 -1.240; N 1.405 -0.006 -1.387; C 1.299 0.359 -2.701; N 2.433 0.223 -3.355; N 3.284 -0.248 -2.417; H 3.153 -0.748 -0.332; H 0.379 0.723 -3.154; O 1.227 0.987 1.340; O 0.569 -2.031 0.812; O -1.408 -0.516 -1.401; H -3.220 0.912 3.812; H 4.258 -0.455 -2.644; H 1.781 0.368 1.845; H 1.849 1.605 0.920; H -0.176 -2.513 1.206; H 0.934 -2.636 0.146; H -1.226 -1.358 -1.852; H -2.230 -0.647 -0.871", "forms_compared_with_outer_waters": {"about": "Each is from its own search, and as DFT left it. Their free energies are by ωB97M-V and the learned potential's vibrations, and are unsure by about 10 kJ/mol. ", "forms": [{"form": "[Cu(C₂H₃N₃)₂(H₂O)₃]²⁺", "spin": "doublet", "shape": "square pyramidal", "donors": {"ring N (like atom 1) of C₂H₃N₃": 1, "ring N (like atom 3) of C₂H₃N₃": 1, "H₂O": 3}, "the_ligands'_movable_protons_are_on": {"ring N (like atom 3)": 1, "ring N (like atom 1)": 1}, "free_energy_kJ_per_mol": 0}, {"form": "[Cu(C₂H₃N₃)₂(H₂O)₄]²⁺", "spin": "doublet", "shape": "octahedral", "donors": {"ring N (like atom 1) of C₂H₃N₃": 2, "H₂O": 4}, "the_ligands'_movable_protons_are_on": {"ring N (like atom 3)": 2}, "free_energy_kJ_per_mol": 11}]}, "its_clusters_with_outer_waters": [{"hydrogen_bonds_given_to_the_outer_waters": 7, "hydrogen_bonds_taken_from_them": 3, "ωB97M-V_charge_on_them_e": 0.4, "B3LYP-D4_bonds_to_the_centre_Å": {"ring N (like atom 3) of C₂H₃N₃": [1.984], "ring N (like atom 1) of C₂H₃N₃": [1.99], "H₂O": [2.025, 2.034, 2.32]}, "ωB97M-V_chemical_potential_less_that_with_no_outer_waters_kJ_per_mol": -24.1}], "the_first_cluster's_B3LYP-D4_atoms_Å": "Cu 0.000 0.000 0.000; C -3.268 0.449 2.354; N -2.353 0.777 3.302; C -1.145 0.661 2.712; N -1.321 0.279 1.462; N -2.663 0.144 1.228; H -4.343 0.439 2.519; H -0.190 0.854 3.193; C 2.285 -0.969 -1.624; N 1.296 -0.079 -1.500; C 1.321 0.632 -2.660; N 2.271 0.222 -3.477; N 2.868 -0.787 -2.802; H 2.573 -1.726 -0.900; H 0.638 1.447 -2.889; O 1.492 0.064 1.368; O -0.258 -2.305 -0.066; O -1.485 0.464 -1.310; H -2.543 1.061 4.293; H 3.614 -1.344 -3.263; H 1.648 -0.870 1.671; H 2.363 0.398 1.013; H -1.226 -2.484 0.052; H -0.034 -2.657 -0.961; H -1.501 -0.143 -2.108; H -2.332 0.342 -0.840; O 0.184 -3.205 -2.633; H 1.044 -3.472 -3.040; H -0.418 -3.975 -2.739; O 4.384 -2.215 -4.644; H 5.338 -2.362 -4.727; H 4.139 -1.546 -5.329; O 1.634 -2.576 1.858; H 1.275 -2.888 2.703; H 0.895 -2.664 1.206; O 3.860 0.996 0.533; H 3.878 1.495 -0.319; H 4.487 0.267 0.410; O 3.284 -0.176 -6.126; H 3.867 0.532 -6.440; H 2.878 0.172 -5.299; O 2.491 -4.107 -3.834; H 3.188 -3.490 -4.151; H 2.956 -4.733 -3.258; O 3.895 2.530 -1.762; H 3.733 2.070 -2.601; H 4.751 2.970 -1.883; O -1.438 -1.193 -3.366; H -0.737 -1.880 -3.206; H -1.275 -0.830 -4.250; O -2.919 1.498 5.906; H -2.511 0.915 6.567; H -2.620 2.390 6.149; O -3.462 -2.944 -2.521; H -2.867 -2.268 -2.913; H -2.969 -3.783 -2.648; O -2.955 -2.570 0.164; H -3.089 -1.628 0.387; H -3.209 -2.661 -0.788; O -1.764 -5.191 -2.826; H -1.827 -5.710 -3.643; H -1.773 -5.847 -2.110"}], "run_times": ["a search by a learned potential (OrbMol-v2, with a cheap continuum), with single points by B3LYP-D4 in C-PCM water in PySCF, 3 runs (3 to 24 atoms): 18 to 549 s each on 8 vCPUs (AMD EPYC).", "relaxation of the likeliest forms by B3LYP-D4 in C-PCM water, in PySCF, 4 runs (23 to 29 atoms): 100 to 1,208 s each on 16 vCPUs (AMD EPYC, Intel Xeon).", "a search by a learned potential (OrbMol-v2, with a cheap continuum), with single points and forces by B3LYP-D4 in C-PCM water in PySCF, 2 runs (24 atoms): 752 to 931 s each on 8 vCPUs (AMD EPYC).", "relaxation of the likeliest forms by B3LYP-D4 in C-PCM water, in PySCF, 2 runs (3 to 8 atoms): 17 to 44 s each on 4 vCPUs (AMD EPYC).", "vibrations by B3LYP-D4 in C-PCM water, in PySCF, 2 runs (3 to 8 atoms): 5 to 62 s each on 4 vCPUs (AMD EPYC).", "def2-TZVPD single points in PySCF, in four functionals in SMD water, and in ωB97M-V also in C-PCM and a vacuum, 8 runs (3 to 24 atoms): 11 to 1,460 s each on 4 vCPUs (AMD EPYC, Intel Xeon).", "vibrations by B3LYP-D4 in C-PCM water, in PySCF, 5 runs (18 to 26 atoms): 337 to 1,538 s each on 16 vCPUs (AMD EPYC).", "a search of outer waters by a learned potential (OrbMol-v2, with a cheap continuum), 6 runs (44 to 65 atoms): 694 to 1,344 s each on 32 vCPUs (AMD EPYC, Intel Xeon).", "relaxation with outer waters by B3LYP-D4 in C-PCM water, in PySCF, 3 runs (60 to 65 atoms): 1,170 to 1,459 s each on 32 vCPUs (AMD EPYC).", "vibrations with outer waters by B3LYP-D4 in C-PCM water, in PySCF, 12 runs (44 to 62 atoms): 1,163 to 4,222 s each on 32 vCPUs (AMD EPYC).", "def2-TZVPD single points in PySCF, in three functionals in SMD water, 3 runs (60 to 65 atoms): 1,179 to 2,024 s each on 32 vCPUs (AMD EPYC, Intel Xeon).", "relaxation with outer waters by B3LYP-D4 in C-PCM water, in PySCF, 3 runs (44 atoms): 395 to 571 s each on 16 vCPUs (AMD EPYC).", "def2-TZVPD single points in PySCF, in three functionals in SMD water, 3 runs (44 atoms): 509 to 604 s each on 16 vCPUs (AMD EPYC).", "a search by a learned potential (OrbMol-v2, with a cheap continuum), with single points by B3LYP-D4 in C-PCM water in PySCF (29 atoms): 729 s on 16 vCPUs (Intel Xeon).", "a search by a learned potential (OrbMol-v2, with a cheap continuum), with single points and forces by B3LYP-D4 in C-PCM water in PySCF, 2 runs (29 atoms): 1,102 to 1,318 s each on 16 vCPUs (AMD EPYC).", "def2-TZVPD single points in PySCF, in four functionals in SMD water, and in ωB97M-V also in C-PCM and a vacuum, 4 runs (26 to 29 atoms): 822 to 1,445 s each on 8 vCPUs (AMD EPYC, Intel Xeon).", "vibrations by B3LYP-D4 in C-PCM water, in PySCF (29 atoms): 972 s on 32 vCPUs (AMD EPYC)."]}